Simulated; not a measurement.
{"formula": "TiS2", "space_group": "R-3m", "property": "point defect", "of": {"defect": "S vacancy"}, "method": {"name": "r²SCAN+rVV10 supercell at one k-point, searched from several starting structures in PBEsol, corrected for its size, and set against HSE06's band edges", "program": "VASP 6.6.1, with our DFT code for the band edges and the permittivity, and pydefect 0.10.1 for the correction", "known_error": "Seven anion vacancies' levels were 0.6 eV from measured ones on average; formation energies were 0.5 eV off for Schottky and Frenkel pairs, nearly all in halides, and a like calculation of neutral oxygen vacancies was 0.8 eV off."}, "notes": ["Charges from +2 to 0 were calculated, in a supercell of 48 atoms whose images lie 10.1 Å apart. There, at one mean-value k-point, away from Γ, VASP relaxed five defect structures with PBEsol, and then, with r²SCAN+rVV10, the best at each charge that the defect held. A relaxation stops, often at its first step in the second functional, once it is predicted to gain under 4 meV more in the first or 8 meV in the second, and that gain is counted. One that runs out of steps may have up to 50 meV left. The size correction (after Kumagai and Oba) uses a static permittivity of 6 to 130 by axis."], "caution": "Some of these results are doubtful; see the notes after them.", "values": {"host_band_gap_eV": 0.66, "stable_charges": [2, 1, 0], "further_charges_may_be_stable": true, "transition_levels": [{"charges": "+2/+1", "above_valence_band_eV": 0.64, "below_conduction_band_eV": 0.02, "kind": "shallow donor"}, {"charges": "+1/0", "above_valence_band_eV": 0.65, "below_conduction_band_eV": 0.0, "kind": "shallow donor"}], "opposite_growth": {"chemical_potentials_from_elements_at_0_K_eV": {"S": -0.18}, "in_equilibrium_with": ["solid TiS₃ from the Materials Project"], "adds_to_formation_energy_eV": 0.02}}, "structure": {"cell": {"a": 3.41, "c": 18.91}, "sites": [["Ti", "3a", 0, 0, 0], ["S", "6c", 0, 0, 0.4076]], "relaxed_in": "r²SCAN+rVV10", "starting_structure": "a calculated one from the Materials Project"}, "ground_state": {"method": "r²SCAN+rVV10", "program": "our DFT code", "energy_above_hull_meV_per_atom": 27, "magnetic_order": "none"}, "notes_on_the_results": {"notes": ["Aligned by the mean electrostatic potential, HSE06's valence-band top lies 0.19 eV below r²SCAN+rVV10's, and its conduction-band bottom 0.31 eV above r²SCAN+rVV10's, whose gap is 0.16 eV with the supercell's settings. Unless it is said below, a deep level stays put while those edges move, so its depth changes by that edge's shift.", "The level (+2/+1) is shallow: no deeper state of its electron was found by a search that began in PBEsol, and a hydrogen-like model with a calculated band mass of 0.65 free-electron masses binds it by roughly 0.016 eV. The level (+1/0) is shallow: no deeper state of its electron was found by a search that began in PBEsol, and a hydrogen-like model with a calculated band mass of 0.65 free-electron masses binds it by under 0.01 eV.", "At a charge of +2, its 3 nearest Ti (at first 2.42 Å away) move about 0.35 Å outwards.", "No run was made at a negative charge, since the search stops where PBEsol shows no level of the defect's own for more electrons, so such a state isn't ruled out.", "The remaining notes are on the crystal's structure and ground state.", "The crystal's relaxation moved far from the starting structure.", "The crystal lies 27 meV per atom above another structure of this formula, one from the Materials Project in space group P-3m1.", "In r²SCAN+rVV10, a gap as narrow as this crystal's is often half the real one, or less."]}, "run_times": {"this_property": ["Our DFT code, r²SCAN single point, 2 runs (3 atoms): 5 s (196 k-points) and 6 s (722 k-points) on 4 vCPUs (AMD EPYC).", "Our DFT code, r²SCAN single point with band energies, 3 runs (3 atoms, 432 k-points): from 5 s (bands at 8 k-points) to 7 s (bands at 214 k-points) on 4 vCPUs (AMD EPYC), summing to 17 s.", "Our DFT code, HSE06 single point with band energies (3 atoms, 256 k-points, bands at 1 k-point): 15 s on 16 vCPUs (AMD EPYC).", "Our DFT code, HSE06 single point (3 atoms, 256 k-points): 9 s on 16 vCPUs (AMD EPYC).", "Our DFT code, r²SCAN DFPT Γ-point phonons, permittivity and Born charges with their ground state (3 atoms, 722 k-points, 3,136-point k-mesh for the density and further k-points of its own for the field's response): 26 s on 16 vCPUs (AMD EPYC).", "pydefect, finite-size charge corrections, 4 runs: 2 to 3 s each on 4 vCPUs (AMD EPYC), summing to 10 s.", "Its runs, timed or not, include those on the perfect crystal, and any on an element, but not those behind its hull of competing phases."]}}